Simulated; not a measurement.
{"formula": "Mn3B7O13Cl", "space_group": "F-43c", "property": "band gap", "method": {"name": "HSE06, without phonons or spin–orbit coupling", "program": "dft", "known_error": "We have no test on such salts of divalent manganese, and in our tests on ten ionic halides without moments, to which it gave 4 to 6 eV, HSE06 was 1.1 to 2.6 eV narrower than the measured band gap."}, "notes": ["Excitations within a partly filled d shell can absorb light far below this gap.", "The remaining notes are on the crystal's structure and ground state.", "r²SCAN+U can choose the wrong magnetic order, or give one to a crystal that really has none."], "caution": "The crystal's structure or ground state is in some doubt; see the notes after the results.", "structure": {"cell": {"a": 12.251}, "sites": [["Mn", "24c", 0, 0.25, 0.25], ["B", "24d", 0.25, 0, 0], ["B", "32e", 0.0797, 0.0797, 0.0797], ["O", "8a", 0, 0, 0], ["O", "96h", 0.0218, 0.0945, 0.18], ["Cl", "8b", 0.25, 0.25, 0.25]], "relaxed_in": "r²SCAN+U (U = 1.7 eV on Mn)", "starting_structure": "a calculated one from the Materials Cloud three-dimensional crystals database, as copied in the data set Massive Atomic Diversity"}, "values": {"band_gap_eV": 5.37, "gap_type": "indirect", "valence_top_at": "X", "conduction_bottom_at": "Γ", "least_direct_gap_eV": 5.43, "least_direct_gap_at": "Γ", "sizes_of_the_largest_moments_within_atomic_spheres_μB": {"Mn": 4.22}}, "ground_state": {"method": "r²SCAN+U", "program": "dft", "energy_above_hull_meV_per_atom": 14, "band_gap_eV": 4.34, "magnetic_order": "antiferromagnetic"}, "notes_on_the_results": {"notes": ["The remaining notes are on the crystal's structure and ground state.", "The crystal lies 14 meV per atom above another structure of this formula, one from the Materials Project in space group Pca2_1.", "In rougher runs, whose k-points may differ, another magnetic order lies only 1.6 meV per Mn above the one that is given, and has a gap in r²SCAN+U that is about 0.4 eV narrower."]}, "run_times": {"this_property": ["HSE06 single point with band energies (48 atoms, 16 k-points, bands at 2 k-points, spin-polarised): 1.8 min on 16 vCPUs (AMD EPYC)."]}}